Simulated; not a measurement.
{"material": "SrTiO₃/YAl₀.₂₅Lu₀.₇₅O₃ on NdScO₃(001)", "family": "junctions of perovskite oxides", "design": {"substrate": "NdScO3", "face": "001", "first": "SrTiO3", "second": "YAl0.25Lu0.75O3"}, "junction": "SrTiO₃/YAl₀.₂₅Lu₀.₇₅O₃ on NdScO₃(001)", "structure": "perovskite", "substrate": "NdScO₃", "face": "(001)", "method": {"program": "dft", "version": "0.2.0 for most permittivities and relaxations of superlattices for the spin–orbit shift of a valence edge with Lu 4f", "settings": "PAW at 520 eV. Each layer is relaxed in r²SCAN as a strained bulk crystal. Its band edges are those of a dielectric-dependent hybrid, which is PBE0 with its share of exact exchange set once to the inverse of the layer's electronic permittivity in r²SCAN. r²SCAN adds the shifts from a finer k-mesh and from spin–orbit coupling. The potentials at the atoms of an r²SCAN superlattice line up the two layers, whose middles are held while the interfaces relax, and the barriers are the mean of its two interfaces'. Its mesh is 2×2×2 wherever r²SCAN's shifts on that are within 0.02 eV of those on the hybrids' usual mesh."}, "check_against_measurements": {"summary": "The barrier for holes was compared with five measured junctions (Schafranek et al., 2011; Treske et al., 2015; Baniecki et al., 2017; Kim et al., 2019; Hoffmann et al., 2026), which are too few for a verdict. Two of the five are photoemission values that their authors think 0.3 and 0.4 eV too small, and two more junctions were left out since laboratories disagree. Its mean error was 0.58 eV in a value, more than the measured values' mean size of 0.34 eV, and 0.43 eV in a change between two junctions, which beats predicting no change (0.73 eV) only through one of the five. Two barriers calculated as 1.1 eV were measured as 0.16 and 0.30 eV, and one calculated as −0.54 eV as 0.15 eV. HSE06, which hadn't been chosen beforehand, did better on the same five, with 0.37 eV in a value and 0.16 eV in a change. The barrier for electrons did worse than predicting no change, with a mean error of 1.2 eV on six junctions, whose values were derived from valence offsets and gaps, or from tunnelling fits that their authors call underestimates (Kim et al., 2017 and 2019; Cho et al., 2021). Alloys and the gaps are unchecked.", "properties": {"barrier for holes": {"bar": "missed, with too few cases, an error in a change of 0.43 eV, against a bar of 0.35 and 0.73 for predicting no change, and an error in a value of 0.58 eV, against a bar of 0.17", "least_change_taken_as_resolved": "0.75 eV"}}, "failed": {"barrier for electrons": "an error in a change of 0.83 eV, against a bar of 0.13 and 0.27 for predicting no change"}}, "warnings": "An alloy is one small ordered cell, the interfaces are undoped, and the atoms don't vibrate. Whether a layer could be grown, or would relax its strain, separate or take another structure, is untested. Each bulk layer keeps a centre of inversion, so a ferroelectric is calculated unpolarised. The superlattice's free planes can polarise. In five junctions with a titanate, barring their moves in the plane changed the r²SCAN line-up by up to 0.05 eV. Relaxed in the DFT code's r²SCAN, eleven alloys' lattice constants lay from 0.1% below to 0.8% above the interpolated ones, so an alloy's strains can be out by that much. Two B cations in equal amounts are in rock-salt order, whose gap may be far from a random alloy's. The layers share an AO plane at one interface and a BO₂ plane at the other, and the barriers are the mean of the two. Those planes leave no charge even where the cations' valences differ, so any electron gas is left out.", "definitions": "The barrier for electrons is the second layer's conduction edge less the first's, and that for holes is the first's valence edge less the second's. Of the four methods, the last is the result. The substrate only sets the lattice in the plane. Strain is positive under tension, against a lattice that in an alloy is interpolated linearly between calculated ones.", "barriers_from_the_first_layer_into_the_second_eV": {"r²SCAN": {"electrons": 2.865, "holes": -0.44}, "HSE06": {"electrons": 2.637, "holes": -0.123}, "dielectric-dependent hybrid": {"electrons": 2.86, "holes": 0.267}, "that hybrid with spin–orbit coupling": {"electrons": 2.862, "holes": 0.241}}, "calculated_alignment": "straddling (type I)", "layers": [{"material": "SrTiO₃", "is_an_ordered_model_of_an_alloy": false, "strains_along_the_cell_vectors_in_the_plane_percent": [2.88, 2.88], "principal_strains_in_the_plane_percent": [2.88, 2.88], "strain_along_the_growth_percent": -1.72, "mean_bonds_A": {"Ti–O": 1.983}, "mean_B_O_B_angles_degrees": {"in the plane": 174.2, "across the plane": 170.9}, "electronic_permittivity_r2scan": 5.71, "share_of_exact_exchange": 0.175, "orbitals_of_the_edges_r2scan": {"valence": {"O 2p": 0.998}, "conduction": {"O 2p": 0.009, "Ti 3d": 0.991}}, "gap_eV": {"r²SCAN": 2.193, "HSE06": 3.277, "dielectric-dependent hybrid": 3.336, "that hybrid with spin–orbit coupling": 3.332}, "structure_before_relaxing_A": {"symbols": ["O", "O", "O", "O", "O", "O", "O", "O", "O", "O", "O", "O", "Ti", "Ti", "Ti", "Ti", "Sr", "Sr", "Sr", "Sr"], "cell": [[5.683, 0.0, 0.0], [0.0, 5.683, 0.0], [0.0, 0.0, 7.680117]], "positions": [[1.278675, 1.562825, -0.192006], [4.120175, 1.278675, 0.192006], [1.562825, 4.404325, -0.192006], [4.404325, 4.120175, 0.192006], [0.284146, 0.0, 1.920029], [2.557354, 2.8415, 1.920029], [1.278675, 1.562825, 4.032064], [4.120175, 1.278675, 3.648053], [1.562825, 4.404325, 4.032064], [4.404325, 4.120175, 3.648053], [-0.284146, 0.0, 5.760088], [3.125646, 2.8415, 5.760088], [0.0, 0.0, 0.0], [2.8415, 2.8415, 0.0], [0.0, 0.0, 3.840059], [2.8415, 2.8415, 3.840059], [2.8415, 0.0, 1.920029], [0.0, 2.8415, 1.920029], [2.8415, 0.0, 5.760088], [0.0, 2.8415, 5.760088]]}, "structure_after_relaxing_A": {"symbols": ["O", "O", "O", "O", "O", "O", "O", "O", "O", "O", "O", "O", "Ti", "Ti", "Ti", "Ti", "Sr", "Sr", "Sr", "Sr"], "cell": [[5.683, 0.0, 0.0], [0.0, 5.683, 0.0], [0.0, 0.0, 7.677525]], "positions": [[1.420676, 1.420821, 7.575901], [4.262176, 1.420679, 0.101623], [1.420824, 4.262321, 7.575901], [4.262324, 4.262179, 0.101623], [0.152144, 1.4e-05, 1.919381], [2.689356, 2.841514, 1.919381], [1.420676, 1.420821, 3.940386], [4.262176, 1.420679, 3.737139], [1.420824, 4.262321, 3.940386], [4.262324, 4.262179, 3.737139], [5.530856, -1.4e-05, 5.758144], [2.993644, 2.841486, 5.758144], [0.0, 0.0, -0.0], [2.8415, 2.8415, -0.0], [0.0, 0.0, 3.838762], [2.8415, 2.8415, 3.838762], [2.835593, -1.3e-05, 1.919381], [0.005907, 2.841487, 1.919381], [2.847407, 1.3e-05, 5.758144], [-0.005907, 2.841513, 5.758144]]}}, {"material": "YAl₀.₂₅Lu₀.₇₅O₃", "is_an_ordered_model_of_an_alloy": true, "strains_along_the_cell_vectors_in_the_plane_percent": [1.03, 1.03], "principal_strains_in_the_plane_percent": [1.03, 1.03], "strain_along_the_growth_percent": 0.35, "mean_bonds_A": {"Al–O": 1.991, "Lu–O": 2.201}, "warning": "The check against measurements took every spin–orbit shift from r²SCAN, so it doesn't test this layer's valence edge's, which is the hybrid's own.", "spin_orbit_shift_of_the_valence_edge": {"method": "the dielectric-dependent hybrid, in the DFT code's", "k_mesh": [2, 2, 2], "eV": 0.026}, "mean_B_O_B_angles_degrees": {"in the plane": 140.1, "across the plane": 134.3}, "electronic_permittivity_r2scan": 4.1, "share_of_exact_exchange": 0.244, "orbitals_of_the_edges_r2scan": {"valence": {"O 2p": 0.694, "Lu 5p": 0.007, "Lu 4f": 0.28, "Y 4d": 0.017}, "conduction": {"O 2s": 0.212, "O 2p": 0.05, "Al 3s": 0.041, "Lu 5s": 0.009, "Lu 6s": 0.131, "Lu 5d": 0.07, "Y 4s": 0.011, "Y 5s": 0.296, "Y 4d": 0.179}}, "gap_eV": {"r²SCAN": 4.619, "HSE06": 5.791, "dielectric-dependent hybrid": 6.462, "that hybrid with spin–orbit coupling": 6.436}, "structure_before_relaxing_A": {"symbols": ["O", "O", "O", "O", "O", "O", "O", "O", "O", "O", "O", "O", "Al", "Lu", "Lu", "Lu", "Y", "Y", "Y", "Y"], "cell": [[5.683, 0.0, 0.0], [0.0, 5.683, 0.0], [0.0, 0.0, 7.906187]], "positions": [[1.278675, 1.562825, -0.197653], [4.120175, 1.278675, 0.197653], [1.562825, 4.404325, -0.197653], [4.404325, 4.120175, 0.197653], [0.284152, 0.0, 1.976547], [2.557348, 2.8415, 1.976547], [1.278675, 1.562825, 4.150747], [4.120175, 1.278675, 3.75544], [1.562825, 4.404325, 4.150747], [4.404325, 4.120175, 3.75544], [-0.284152, 0.0, 5.929641], [3.125652, 2.8415, 5.929641], [0.0, 0.0, 0.0], [2.8415, 2.8415, 0.0], [0.0, 0.0, 3.953094], [2.8415, 2.8415, 3.953094], [2.8415, 0.0, 1.976547], [0.0, 2.8415, 1.976547], [2.8415, 0.0, 5.929641], [0.0, 2.8415, 5.929641]]}, "structure_after_relaxing_A": {"symbols": ["O", "O", "O", "O", "O", "O", "O", "O", "O", "O", "O", "O", "Al", "Lu", "Lu", "Lu", "Y", "Y", "Y", "Y"], "cell": [[5.683, 0.0, 0.0], [0.0, 5.683, 0.0], [0.026058, -0.16137, 7.982997]], "positions": [[1.040066, 1.493975, 7.521677], [4.080129, 1.032446, 0.471569], [1.628929, 4.489184, 7.511428], [4.668992, 4.027654, 0.46132], [0.735149, 0.294328, 1.849837], [2.060043, 3.189034, 1.987849], [1.069434, 1.70138, 4.632276], [3.903289, 0.973131, 3.343229], [1.805769, 4.548498, 4.639768], [4.639624, 3.82025, 3.350722], [4.973909, -0.455698, 6.13316], [3.649015, 2.332596, 5.995148], [0.0, 0.0, 0.0], [2.8415, 2.8415, 0.0], [0.013029, -0.080685, 3.991499], [2.854529, 2.760815, 3.991499], [2.939107, -0.325064, 1.892085], [-0.061258, 2.472627, 1.868571], [2.769951, 0.163694, 6.090913], [0.087316, 3.049003, 6.114426]]}}], "superlattice": {"thicknesses_A": {"SrTiO₃": 21.1, "YAl₀.₂₅Lu₀.₇₅O₃": 25.9}, "atoms_held": [1, 3, 6, 8, 11, 14, 17, 20, 23, 26, 29, 31, 34, 36, 39, 42, 45, 48, 51, 53, 56, 59, 63, 66, 70, 73, 76, 79, 82, 85, 89, 92, 95, 98, 102, 105, 108, 111, 115, 118], "structure_before_relaxing_A": {"symbols": ["O", "O", "O", "O", "O", "O", "O", "O", "O", "O", "O", "O", "O", "O", "O", "O", "O", "O", "O", "O", "O", "O", "O", "O", "O", "O", "O", "O", "O", "O", "O", "O", "O", "Ti", "Ti", "Ti", "Ti", "Ti", "Ti", "Ti", "Ti", "Ti", "Ti", "Ti", "Sr", "Sr", "Sr", "Sr", "Sr", "Sr", "Sr", "Sr", "Sr", "Sr", "Sr", "O", "O", "O", "O", "O", "O", "O", "O", "O", "O", "O", "O", "O", "O", "O", "O", "O", "O", "O", "O", "O", "O", "O", "O", "O", "O", "O", "O", "O", "O", "O", "O", "O", "O", "O", "O", "O", "O", "O", "Al", "Al", "Al", "Lu", "Lu", "Lu", "Lu", "Lu", "Lu", "Lu", "Lu", "Lu", "Lu", "Y", "Y", "Y", "Y", "Y", "Y", "Y", "Y", "Y", "Y", "Y", "Y", "Y"], "cell": [[5.683, 0.0, 0.0], [0.0, 5.683, 0.0], [0.084688, -0.524452, 47.057934]], "positions": [[1.505364, 0.896368, 46.95631], [1.420676, 1.420821, 7.575901], [1.420676, 1.420821, 15.253426], [4.262176, 1.420679, 7.779148], [4.262176, 1.420679, 15.456673], [1.505512, 3.737868, 46.95631], [1.420824, 4.262321, 7.575901], [1.420824, 4.262321, 15.253426], [4.262324, 4.262179, 7.779148], [4.262324, 4.262179, 15.456673], [0.152144, 1.4e-05, 1.919381], [0.152144, 1.4e-05, 9.596906], [0.152144, 1.4e-05, 17.274431], [2.689356, 2.841514, 1.919381], [2.689356, 2.841514, 9.596906], [2.689356, 2.841514, 17.274431], [1.420676, 1.420821, 3.940386], [1.420676, 1.420821, 11.617911], [1.420676, 1.420821, 19.295436], [4.262176, 1.420679, 3.737139], [4.262176, 1.420679, 11.414664], [4.262176, 1.420679, 19.092189], [1.420824, 4.262321, 3.940386], [1.420824, 4.262321, 11.617911], [1.420824, 4.262321, 19.295436], [4.262324, 4.262179, 3.737139], [4.262324, 4.262179, 11.414664], [4.262324, 4.262179, 19.092189], [5.530856, -1.4e-05, 5.758144], [5.530856, -1.4e-05, 13.435669], [2.993644, 2.841486, 5.758144], [2.993644, 2.841486, 13.435669], [2.993644, 2.841486, 21.113194], [0.0, 0.0, 0.0], [5.683, 0.0, 7.677525], [5.683, 0.0, 15.35505], [2.8415, 2.8415, 7.677525], [2.8415, 2.8415, 15.35505], [5.683, 0.0, 3.838762], [5.683, 0.0, 11.516287], [5.683, 0.0, 19.193812], [2.8415, 2.8415, 3.838762], [2.8415, 2.8415, 11.516287], [2.8415, 2.8415, 19.193812], [2.835593, -1.3e-05, 1.919381], [2.835593, -1.3e-05, 9.596906], [2.835593, -1.3e-05, 17.274431], [0.005907, 2.841487, 1.919381], [5.688907, 2.841487, 9.596906], [5.688907, 2.841487, 17.274431], [2.847407, 1.3e-05, 5.758144], [2.847407, 1.3e-05, 13.435669], [5.677093, 2.841513, 5.758144], [5.677093, 2.841513, 13.435669], [5.677093, 2.841513, 21.113194], [1.020522, 1.615003, 22.647623], [1.04658, 1.453633, 30.63062], [1.072638, 1.292263, 38.613617], [4.086643, 0.992104, 23.580512], [4.112702, 0.830734, 31.563509], [4.13876, 0.669364, 39.546506], [4.080129, 1.032446, 0.471569], [1.609385, 4.610212, 22.637374], [1.635444, 4.448842, 30.620371], [1.661501, 4.287472, 38.603368], [4.675506, 3.987312, 23.570263], [4.701564, 3.825942, 31.55326], [4.727622, 3.664572, 39.536257], [4.668992, 4.027654, 0.46132], [0.741664, 0.253986, 24.95878], [0.767722, 0.092616, 32.941777], [0.79378, -0.068754, 40.924774], [2.066557, 3.148692, 25.096792], [2.092616, 2.987322, 33.079789], [2.118674, 2.825952, 41.062786], [1.075948, 1.661038, 27.741219], [1.102006, 1.499668, 35.724216], [1.128064, 1.338298, 43.707213], [3.909803, 0.932789, 26.452172], [3.935861, 0.771419, 34.435169], [3.961919, 0.610049, 42.418166], [1.812283, 4.508156, 27.748711], [1.838341, 4.346786, 35.731708], [1.864399, 4.185416, 43.714705], [4.646138, 3.779908, 26.459665], [4.672196, 3.618538, 34.442662], [4.698254, 3.457168, 42.425659], [4.954366, 5.34833, 21.259106], [4.980423, 5.18696, 29.242103], [5.006482, 5.02559, 37.2251], [5.032539, 4.86422, 45.208097], [3.65553, 2.292254, 29.104091], [3.681587, 2.130884, 37.087088], [3.707646, 1.969514, 45.070085], [5.689515, -0.040342, 23.108943], [5.715572, -0.201712, 31.09194], [5.741631, -0.363082, 39.074937], [2.848014, 2.801158, 23.108943], [2.874072, 2.639788, 31.09194], [2.90013, 2.478418, 39.074937], [2.8415, 2.8415, -0.0], [5.702544, -0.121027, 27.100442], [5.728602, -0.282397, 35.083439], [5.75466, -0.443767, 43.066436], [2.861043, 2.720473, 27.100442], [2.887101, 2.559103, 35.083439], [2.913159, 2.397733, 43.066436], [2.945621, 5.317594, 25.001028], [2.971679, 5.156224, 32.984025], [2.997737, 4.994854, 40.967022], [5.628256, 2.432285, 24.977514], [5.654314, 2.270915, 32.960511], [5.680372, 2.109545, 40.943508], [2.750407, 0.284722, 21.216859], [2.776465, 0.123352, 29.199856], [2.802524, -0.038018, 37.182853], [2.828582, -0.199388, 45.16585], [0.093831, 3.008661, 29.223369], [0.119889, 2.847291, 37.206366], [0.145947, 2.685921, 45.189363]]}, "structure_after_relaxing_A": {"symbols": ["O", "O", "O", "O", "O", "O", "O", "O", "O", "O", "O", "O", "O", "O", "O", "O", "O", "O", "O", "O", "O", "O", "O", "O", "O", "O", "O", "O", "O", "O", "O", "O", "O", "Ti", "Ti", "Ti", "Ti", "Ti", "Ti", "Ti", "Ti", "Ti", "Ti", "Ti", "Sr", "Sr", "Sr", "Sr", "Sr", "Sr", "Sr", "Sr", "Sr", "Sr", "Sr", "O", "O", "O", "O", "O", "O", "O", "O", "O", "O", "O", "O", "O", "O", "O", "O", "O", "O", "O", "O", "O", "O", "O", "O", "O", "O", "O", "O", "O", "O", "O", "O", "O", "O", "O", "O", "O", "O", "O", "Al", "Al", "Al", "Lu", "Lu", "Lu", "Lu", "Lu", "Lu", "Lu", "Lu", "Lu", "Lu", "Y", "Y", "Y", "Y", "Y", "Y", "Y", "Y", "Y", "Y", "Y", "Y", "Y"], "cell": [[5.683, 0.0, 0.0], [0.0, 5.683, 0.0], [0.084688, -0.524452, 47.057934]], "positions": [[1.160457, 1.075292, 46.589793], [1.420676, 1.420821, 7.575901], [1.428869, 1.342597, 15.247425], [4.262176, 1.420679, 7.779148], [4.310606, 1.405921, 15.49769], [1.692237, 4.068864, 46.562929], [1.420824, 4.262321, 7.575901], [1.401969, 4.175881, 15.227543], [4.262324, 4.262179, 7.779148], [4.194285, 4.242815, 15.483502], [0.263045, 0.083327, 1.908158], [0.152144, 1.4e-05, 9.596906], [0.226025, -0.086768, 17.287273], [2.564057, 2.942448, 2.029189], [2.689356, 2.841514, 9.596906], [2.586525, 2.80328, 17.302074], [1.445048, 1.431846, 4.026694], [1.420676, 1.420821, 11.617911], [1.274122, 1.429582, 19.463343], [4.221191, 1.424351, 3.739075], [4.262176, 1.420679, 11.414664], [4.147493, 1.237413, 18.950837], [1.383102, 4.293893, 4.032529], [1.420824, 4.262321, 11.617911], [1.692408, 4.411234, 19.525195], [4.307654, 4.275602, 3.735539], [4.262324, 4.262179, 11.414664], [4.406088, 4.085701, 18.998142], [5.496831, 0.038601, 5.772503], [5.530856, -1.4e-05, 13.435669], [3.022726, 2.89295, 5.783837], [2.993644, 2.841486, 13.435669], [3.250612, 2.558573, 20.994322], [-0.15883, 0.009895, -0.051382], [5.683, 0.0, 7.677525], [5.680531, 0.119656, 15.390927], [2.8415, 2.8415, 7.677525], [2.821523, 2.966639, 15.357795], [5.687051, -0.15945, 3.850432], [5.683, 0.0, 11.516287], [5.571269, 0.150501, 19.279168], [2.832524, 2.67597, 3.871725], [2.8415, 2.8415, 11.516287], [2.91894, 3.026387, 19.199682], [2.784189, -0.119804, 2.077714], [2.835593, -1.3e-05, 9.596906], [2.773852, 0.081487, 17.234113], [0.038087, 2.688399, 2.057456], [5.688907, 2.841487, 9.596906], [5.69896, 2.901565, 17.217896], [2.855879, -0.067428, 5.81388], [2.847407, 1.3e-05, 13.435669], [5.667565, 2.780767, 5.810847], [5.677093, 2.841513, 13.435669], [5.724325, 3.072563, 21.137398], [1.208581, 1.517779, 22.628955], [1.04658, 1.453633, 30.63062], [1.069764, 1.289607, 38.599791], [4.235436, 1.106061, 23.4819], [4.112702, 0.830734, 31.563509], [4.139226, 0.663094, 39.507254], [3.960648, 0.965846, 0.221183], [1.737197, 4.672529, 22.599136], [1.635444, 4.448842, 30.620371], [1.661306, 4.281368, 38.589037], [4.720864, 4.089634, 23.492847], [4.701564, 3.825942, 31.55326], [4.721545, 3.659713, 39.504898], [4.763115, 3.952357, 0.21172], [0.815238, 0.286476, 24.955414], [0.767722, 0.092616, 32.941777], [0.815214, -0.072837, 40.889007], [2.065501, 3.208418, 25.060329], [2.092616, 2.987322, 33.079789], [2.096025, 2.825096, 41.044688], [1.100479, 1.680277, 27.735656], [1.102006, 1.499668, 35.724216], [1.214658, 1.24694, 43.746642], [3.989403, 1.032622, 26.331714], [3.935861, 0.771419, 34.435169], [4.017507, 0.645347, 42.324256], [1.791717, 4.503384, 27.784531], [1.838341, 4.346786, 35.731708], [1.81365, 4.113449, 43.739759], [4.608817, 3.87104, 26.367381], [4.672196, 3.618538, 34.442662], [4.671523, 3.480583, 42.341739], [5.138459, 5.603535, 21.120776], [4.974326, 5.193574, 29.226766], [5.006482, 5.02559, 37.2251], [5.013582, 4.864578, 45.090706], [3.664207, 2.302382, 29.083903], [3.681587, 2.130884, 37.087088], [3.755937, 1.965913, 45.002346], [5.843738, -0.003277, 23.111082], [5.715572, -0.201712, 31.09194], [5.746991, -0.367466, 39.047984], [2.847021, 2.831112, 23.091404], [2.874072, 2.639788, 31.09194], [2.889336, 2.472744, 39.062955], [2.910698, 2.908983, -0.065531], [5.734014, -0.088859, 27.062344], [5.728602, -0.282397, 35.083439], [5.769996, -0.460222, 43.000394], [2.867952, 2.758632, 27.064333], [2.887101, 2.559103, 35.083439], [2.92887, 2.391742, 43.034449], [3.049735, 5.372468, 24.88381], [2.971679, 5.156224, 32.984025], [3.028283, 4.98401, 40.928528], [5.621339, 2.474241, 24.940287], [5.654314, 2.270915, 32.960511], [5.662412, 2.095866, 40.894868], [2.718659, 0.313291, 21.074177], [2.774673, 0.131965, 29.206159], [2.802524, -0.038018, 37.182853], [2.761732, -0.165742, 45.157896], [0.111237, 3.026138, 29.218152], [0.119889, 2.847291, 37.206366], [0.192429, 2.674577, 45.162701]]}}, "run_times": ["r²SCAN relaxation of a strained layer in the DFT code, 4 runs (20 atoms): 47 to 162 s each on 16 vCPUs (Intel Xeon).", "r²SCAN bands and permittivity of a strained layer in the DFT code, 2 runs (20 atoms): 148 to 160 s each on 16 vCPUs (Intel Xeon).", "r²SCAN, HSE06, dielectric-dependent hybrid and spin–orbit levels of a strained layer in the DFT code, 2 runs (20 atoms): 79 to 287 s each on 16 vCPUs (AMD EPYC, Intel Xeon).", "r²SCAN relaxation of the superlattice (120 atoms): 227 s on 16 vCPUs (AMD EPYC).", "r²SCAN levels of a strained layer in the DFT code, without and with spin–orbit coupling (20 atoms): 10 s on 32 vCPUs (Intel Xeon).", "dielectric-dependent hybrid levels of a strained layer in the DFT code, without and with spin–orbit coupling (20 atoms): 36 s on 32 vCPUs (AMD EPYC)."]}